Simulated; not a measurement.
{"formula": "Pd7InBi2Te2", "space_group": "I4/mmm", "property": "relaxed structure and formation energy", "method": {"name": "r²SCAN", "program": "our DFT code", "known_error": "On compounds other than oxides and halides in our tests, it missed measured formation enthalpies by 0.06 eV per atom and volumes by 1.6% on average. Its competing phases and elements may have used any of our builds. Put on one zero, their energies agreed within 0.13 meV per atom in nine of ten, but about one magnetic run in fifty ended in another state."}, "notes": ["A learned potential took the relaxation's first steps, and DFT finished it. No distortion of lower symmetry was looked for, except any that an order of spins or orbitals brings, so the crystal may be unstable against one.", "The values with spin–orbit coupling rest on a further run, with no atom moved. All the others leave it out. In our tests on six compounds, our DFT code and VASP differed by 0.01 eV per atom on average in the coupling's effect on the formation energy.", "The hull is built from a list of measured and predicted phases of these elements, in the same method. Most of those were relaxed by a learned potential and then loosely by DFT, which in a few left the potential's cell as it was.", "In our tests the cohesive energies of 22 transition metals missed by 0.4 eV per atom on average, and a compound carries its elements' errors in proportion.", "Without spin–orbit coupling, which lowers free atoms of Tl, Pb, Bi and Po, the cohesive energy is too high.", "The states at the Fermi level are averaged over about 0.1 eV.", "A label such as Pd1 counts that element's sites, in the structure's order.", "Our list of phases has no other structure of this formula, so none was compared."], "values": {"formation_energy_eV_per_atom": -0.343, "energy_above_hull_meV_per_atom": 64, "cohesive_energy_eV_per_atom": 3.69, "band_gap_eV": 0.0, "states_at_fermi_level_per_eV_per_atom": 0.35, "unenhanced_sommerfeld_coefficient_mJ_per_K2_per_mol_of_atoms": 0.83, "density_g_per_cm3": 10.0, "volume_Å3_per_atom": 21.21, "magnetic_order": "none", "formation_energy_with_spin_orbit_eV_per_atom": -0.325, "band_gap_with_spin_orbit_eV": 0.0, "states_at_fermi_level_with_spin_orbit_per_eV_per_atom": 0.33, "dimensions_of_bonding": 3, "is_polar": false, "nearest_neighbours_Å": {"Pd–Te": 2.68, "Pd–Bi": 2.71, "Pd–In": 2.82}, "neighbours": {"Pd1": "4 In at 2.82 Å and 8 Pd at 2.83 Å [cuboctahedron]", "Pd2": "5 Te (1 at 2.68 and 4 at 2.83 Å) and 1 Bi at 2.72 Å", "Pd3": "2 Bi at 2.71 Å, 6 Pd (4 at 2.82 and 2 at 2.83 Å) and 2 In at 2.83 Å", "In": "12 Pd (4 at 2.82 and 8 at 2.83 Å) [cuboctahedron]", "Bi": "5 Pd (4 at 2.71 and 1 at 2.72 Å)", "Te": "5 Pd (1 at 2.68 and 4 at 2.83 Å) [TePd₅ square pyramid]"}, "shortest_distances_of_other_pairs_Å": {"In–In": 3.99, "Bi–Bi": 3.99}, "lowest_mixture_of_other_formulas": [{"formula": "Pd3Te2", "space_group": "R32", "share_of_atoms": 0.417, "formation_energy_eV_per_atom": -0.398, "structure_is_from": "OQMD"}, {"formula": "PdBi", "space_group": "P6_3/mmc", "share_of_atoms": 0.333, "formation_energy_eV_per_atom": -0.298, "structure_is_from": "the Materials Project"}, {"formula": "Pd2In", "space_group": "Pnma", "share_of_atoms": 0.25, "formation_energy_eV_per_atom": -0.566, "structure_is_from": "the Materials Project"}], "energy_above_that_mixture_meV_per_atom": 64}, "structure": {"cell": {"a": 3.988, "c": 32.007}, "sites": [["Pd", "2a", 0, 0, 0], ["Pd", "4e", 0, 0, 0.2054], ["Pd", "8g", 0, 0.5, 0.0628], ["In", "2b", 0, 0, 0.5], ["Bi", "4e", 0, 0, 0.1203], ["Te", "4e", 0, 0, 0.2892]], "relaxed_in": "r²SCAN", "before_relaxation": {"source": "a calculated one from the Alexandria database", "space_group": "I4/mmm", "cell": {"a": 4.01, "c": 32.452}, "sites": [["Pd", "2a", 0, 0, 0], ["Pd", "4e", 0, 0, 0.2054], ["Pd", "8g", 0, 0.5, 0.0633], ["In", "2b", 0, 0, 0.5], ["Bi", "4e", 0, 0, 0.1206], ["Te", "4e", 0, 0, 0.2887]]}}, "notes_on_the_results": {"notes": ["Through its 5 Te, Pd2 shares edges with 8 Pd, and corners with 4 Pd (Pd–Te–Pd 173°). That count leaves out In and Bi.", "The formation energy is relative to fcc Pd (ferromagnetic in r²SCAN, unlike the real metal; the moments lower that metal by about 10 meV per Pd atom), tetragonal In, rhombohedral Bi and trigonal Te.", "No lower state came from starting with parallel or opposed spins."]}, "run_times": {"relaxation_and_ground_state": ["The learned potential PET-MAD, first guess at the structure, which DFT may not use (12 atoms): 20 s on 4 vCPUs (AMD EPYC).", "Our DFT code, r²SCAN single point, 8 runs (12 atoms): from 21 s (243 k-points, light settings) to 67 s (243 k-points, spin-polarised, light settings) on 4 vCPUs (Intel Xeon), summing to 4.9 min.", "Our DFT code, r²SCAN single point, 3 runs (24 atoms, 100 k-points, spin-polarised, light settings): 20 to 67 s each on 16 vCPUs, summing to 2.4 min.", "Our DFT code, r²SCAN relaxation (12 atoms, 243 k-points, 5 steps): 14 s on 16 vCPUs (Intel Xeon).", "Our DFT code, r²SCAN single point with band energies (12 atoms, 200 k-points, bands at 103 k-points): 13 s on 16 vCPUs (Intel Xeon).", "Our DFT code, r²SCAN single point with density of states (12 atoms, 81 k-points, 648-point k-mesh for the density of states): 37 s on 4 vCPUs (Intel Xeon).", "Our DFT code, r²SCAN+SOC single point with density of states (12 atoms, 81 k-points, 648-point k-mesh for the density of states): 19 s on 16 vCPUs (AMD EPYC).", "Together these used 74 vCPU-minutes."]}}